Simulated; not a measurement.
{"reaction": "Te(OEt)2 + H2O → Te(OH)(OEt) + EtOH", "what": "Exchange of OEt in diethoxotellurium with H2O, in the gas", "ligands": {"OEt": "ethoxo", "OH": "hydroxo"}, "about": "Each species is calculated as one uncharged molecule in vacuum, in its lowest form found, whatever its form in a real solid, liquid or vapour. Molecules are chosen to fill series, and some have never been made.", "series": ["Exchange of OEt in M(OEt)2 with H2O, in the gas", "Exchange of X in TeX2 with H2O, in the gas"], "method": {"program": "The DFT code, in Gaussian basis sets, with all electrons and scalar relativity (X2C).", "structures": "Shapes, conformers and spins were searched with the learned potential OrbMol-v2. The lowest few of each spin were then relaxed in PBE0-D3(BJ), which also gave the harmonic vibrations. That used x2c-TZVPPall on C and H, and the energies' basis on other atoms.", "energies": "Single points on those structures, each with a search for lower electronic states, in x2c-TZVPPall (quadruple zeta from K on) with added diffuse functions, and with no counterpoise correction. Open shells are unrestricted, and so is a singlet where that lowers it. Each species has the spin that is lowest in ωB97M-V, which is the main method. ωB97M(2) is a double hybrid.", "CCSD(T)": "On restricted Hartree–Fock orbitals, in x2c-TZVPPall, plus MP2's change on going to x2c-QZVPPall with added diffuse functions. Hf to Hg instead have cc-pwCVTZ-PP and cc-pwCVQZ-PP, with core potentials. The valence is correlated, with any shells just under it, and the rest is frozen. It isn't extrapolated to a complete basis.", "thermal_terms": "An ideal gas at 1 bar, of rigid rotors with PBE0-D3(BJ)'s unscaled harmonic vibrations. The entropy of modes under about 100 cm⁻¹ is damped by Grimme's formula. Only one conformer counts, so entropies and free energies of floppy molecules are rough. All the methods share these terms, and the spin–orbit shift.", "charges_and_bond_orders": "Intrinsic charges and spin populations come from the DFT code's own form of intrinsic atomic orbitals, and bond orders are Wiberg–Mayer indices in similar orbitals.", "spin_orbit_coupling": "Its shift is that of self-consistent two-component PBE0, in a triple-zeta basis with spin–orbit core potentials on heavy atoms. A light degenerate radical has its first-order lowering instead, and a free F, Cl or Br atom has its hydride's shift plus that lowering (an atom's from the DFT code's built-in PBE atom)."}, "check_against_measurements": "This reaction counts as unchecked, as the check had too few cases like it. On 30 measured exchange enthalpies (nearly all the mean, per ligand, of replacing all of a centre's halides, methyls or hydrides with HF or water), ωB97M-V is off by a mean of 5 kJ/mol (11%), and passes the marks that were set beforehand.", "check_of_the_search": "Of 139 random reactions that were searched again, with 2.5 times the effort and other random starts, 0 of 263 species and 2 of 32 saddles came out over 4 kJ/mol lower. The largest fall in a barrier was 41 kJ/mol (13%). The reaction enthalpies moved by a mean of 0.1 kJ/mol (0.04%). That leaves out 1 whose repeat hadn't ended.", "products_less_reactants": {"enthalpy_at_298_K_kJ_per_mol": {"ωB97M-V": 11.2, "PBE0-D3(BJ)": 11.3, "r²SCAN-D4": 11.1, "ωB97M(2)": 13.6, "CCSD(T)": 15.8}, "agreement": "The 5 values agree on its sign. They span 5 kJ/mol, or 42% of ωB97M-V's.", "its_parts_kJ_per_mol": {"ωB97M-V electronic energy": 9.2, "spin–orbit shift": 0.0, "PBE0-D3(BJ) zero-point energy": 5.4, "heating to 298 K": -3.3}, "PBE0-D3(BJ)_entropy_at_298_K_J_per_mol_K": 33, "ωB97M-V_Gibbs_energy_at_1_bar_kJ_per_mol": {"298 K": 2, "500 K": -6, "700 K": -14}, "D3(BJ)_dispersion's_part_of_PBE0's_value_kJ_per_mol": 7.6}, "barrier": {"path": "One step, in the reactant's spin, in which one molecule of the co-reactant binds to the centre, and passes a hydrogen to the leaving ligand's donor atom. No other mechanism was searched, and one may be faster. Any complex of the two reactants isn't calculated here. Where a Lewis acid meets a base such as NH3 or H2O, the barrier from their complex can be higher by 100 kJ/mol or more.", "search": "It's the lowest found in 40 tries with the learned potential OrbMol-v2, refined in PBE0-D3(BJ). Only the potential's own saddle, which lies close by, was followed downhill to both sides. ", "check_against_measurements": "This kind of step is unchecked, as the check had no such case. A check on 9 measured activation energies (of β-hydride elimination from alkyls of B, Al and Ga, and of the decay of SiH4, Si2H6 and GeH4) missed its marks, as only 5 gave a saddle in PBE0. With ωB97M-V added for such saddles, 9 of the same cases give one, and ωB97M-V is off by a mean of 10 kJ/mol (6.3%), and most on Si2H6, whose saddle lies under its products. Its changes between like molecules are 83% off, and too few are clear for a verdict.", "from_the_separate_reactants_to_the_saddle_without_tunnelling": {"enthalpy_at_298_K_kJ_per_mol": {"ωB97M-V": 54.9, "PBE0-D3(BJ)": 47.3, "r²SCAN-D4": 38.5, "ωB97M(2)": 58.3, "CCSD(T)": 60.3}, "agreement": "The 5 values agree on its sign. They span 22 kJ/mol, or 40% of ωB97M-V's.", "its_parts_kJ_per_mol": {"ωB97M-V electronic energy": 58.3, "spin–orbit shift": -1.1, "PBE0-D3(BJ) zero-point energy": 3.4, "heating to 298 K": -5.7}, "PBE0-D3(BJ)_entropy_at_298_K_J_per_mol_K": -153, "ωB97M-V_Gibbs_energy_at_1_bar_kJ_per_mol": {"298 K": 100, "500 K": 132, "700 K": 163}, "D3(BJ)_dispersion's_part_of_PBE0's_value_kJ_per_mol": -6.1}, "saddle_in_PBE0-D3(BJ)": {"imaginary_wavenumber_cm⁻¹": 345, "breaking": [{"bond": "O–H", "length_Å": 1.404, "order": 0.28}, {"bond": "Te–O", "length_Å": 2.171, "order": 0.46}], "forming": [{"bond": "O–H", "length_Å": 1.07, "order": 0.56}, {"bond": "Te–O", "length_Å": 2.224, "order": 0.45}], "moving_hydrogen's_intrinsic_charge_e": 0.38, "centre's_intrinsic_charge_e": 0.85, "atoms_Å": "Te 0.000 0.000 0.000; C 0.980 -0.660 -4.084; C 0.780 -1.044 -2.637; O 0.047 -0.024 -1.988; H 1.537 0.275 -4.160; H 0.018 -0.525 -4.583; H 1.535 -1.439 -4.612; H 1.748 -1.194 -2.142; H 0.239 -1.997 -2.570; C -3.514 -0.600 -0.561; C -2.488 -1.554 -1.119; O -1.333 -1.689 -0.286; H -3.891 -0.939 0.406; H -3.088 0.399 -0.443; H -4.359 -0.528 -1.247; H -2.898 -2.561 -1.235; H -2.125 -1.214 -2.089; O -0.937 -0.835 1.836; H -1.481 -1.565 0.767; H -1.554 -0.187 2.182"}}, "rates": {"method": "Transition-state theory for this one path, with no tunnelling or recrossing, for a free precursor molecule in 100 Pa of the co-reactant. It's capped where the step or its reverse would outrun the collisions of hard spheres 5 Å across. Where the two bind by over about 90 kJ/mol, most of the precursor can be held as their complex, and reacts more slowly than this. It's the forward rate alone, in the high-pressure limit, so a small molecule at a reactor's pressure can be far slower, and a surface far faster. The rates aren't checked against measurements, and an error of 10 kJ/mol changes one 8-fold at 300 °C. The methods share their entropies, whose error can be tenfold too, and isn't in the spread.", "200 °C": {"log10_of_the_rate_per_s": {"ωB97M-V": -4.1, "PBE0-D3(BJ)": -3.3, "r²SCAN-D4": -2.3, "ωB97M(2)": -4.5, "CCSD(T)": -4.7}, "spread_across_methods_in_powers_of_ten": 2.4, "in_ωB97M-V": {"set_by": "the saddle", "ΔH_kJ_per_mol": 54, "log10_of_the_prefactor_of_exp(−ΔH/RT)_per_s": 1.9}}, "300 °C": {"log10_of_the_rate_per_s": {"ωB97M-V": -3.0, "PBE0-D3(BJ)": -2.3, "r²SCAN-D4": -1.5, "ωB97M(2)": -3.3, "CCSD(T)": -3.5}, "spread_across_methods_in_powers_of_ten": 2.0, "in_ωB97M-V": {"set_by": "the saddle", "ΔH_kJ_per_mol": 55, "log10_of_the_prefactor_of_exp(−ΔH/RT)_per_s": 2.0}}, "400 °C": {"log10_of_the_rate_per_s": {"ωB97M-V": -2.2, "PBE0-D3(BJ)": -1.6, "r²SCAN-D4": -0.9, "ωB97M(2)": -2.4, "CCSD(T)": -2.6}, "spread_across_methods_in_powers_of_ten": 1.7, "in_ωB97M-V": {"set_by": "the saddle", "ΔH_kJ_per_mol": 55, "log10_of_the_prefactor_of_exp(−ΔH/RT)_per_s": 2.1}}}, "species": [{"species": "Te(OEt)2", "name": "diethoxotellurium", "formula": "C4H10O2Te", "spin": "singlet", "starts_relaxed": {"by the learned potential": 36, "by DFT, until clearly higher": 3}, "in_PBE0-D3(BJ)": {"bonds_to_the_centre": [{"ligand": "OEt", "count": 2, "distances_Å": {"Te–O": 1.944}, "bond_order": 0.82, "relaxed_force_constant_N_per_m": 321, "ligand's_intrinsic_charge_e": -0.42}], "angles_degrees": {"O–Te–O": [101]}, "centre's_charge_e": {"intrinsic": 0.83, "Bader": 1.12}, "dipole_moment_D": 0.18, "highest_filled_level_eV": -6.04, "orbital_gap_eV": 4.71, "zero_point_energy_kJ_per_mol": 369.0, "entropy_at_298_K_J_per_mol_K": 410, "strongest_harmonic_infrared_bands_[cm⁻¹,km/mol]": [[568, 70], [905, 65], [1078, 171], [1089, 82], [3023, 105]], "atoms_Å": "Te 0.000 0.000 0.000; C -1.350 2.585 -2.057; C 0.051 2.022 -2.093; O 0.078 0.620 -1.841; H -1.789 2.471 -1.064; H -1.989 2.068 -2.775; H -1.335 3.647 -2.308; H 0.693 2.547 -1.376; H 0.491 2.145 -3.086; C -3.060 -0.960 -1.566; C -2.718 -1.038 -0.098; O -1.915 0.059 0.330; H -3.567 -0.021 -1.792; H -2.158 -1.018 -2.178; H -3.719 -1.785 -1.844; H -3.623 -0.987 0.514; H -2.215 -1.985 0.129"}}, {"species": "H2O", "name": "water", "formula": "H2O", "smiles": "O", "spin": "singlet"}, {"species": "Te(OH)(OEt)", "name": "ethoxo(hydroxo)tellurium", "formula": "C2H6O2Te", "spin": "singlet", "starts_relaxed": {"by the learned potential": 32, "by DFT, until clearly higher": 3}, "in_PBE0-D3(BJ)": {"bonds_to_the_centre": [{"ligand": "OH", "count": 1, "distances_Å": {"Te–O": 1.955}, "bond_order": 0.82, "relaxed_force_constant_N_per_m": 326, "ligand's_intrinsic_charge_e": -0.42}, {"ligand": "OEt", "count": 1, "distances_Å": {"Te–O": 1.938}, "bond_order": 0.83, "relaxed_force_constant_N_per_m": 332, "ligand's_intrinsic_charge_e": -0.41}], "angles_degrees": {"O–Te–O": [100]}, "centre's_charge_e": {"intrinsic": 0.83, "Bader": 1.12}, "dipole_moment_D": 0.32, "highest_filled_level_eV": -6.12, "orbital_gap_eV": 4.65, "zero_point_energy_kJ_per_mol": 220.7, "entropy_at_298_K_J_per_mol_K": 361, "strongest_harmonic_infrared_bands_[cm⁻¹,km/mol]": [[418, 72], [582, 62], [624, 63], [1083, 126], [3875, 102]], "atoms_Å": "Te 0.000 0.000 0.000; O -1.954 0.030 -0.007; H -2.264 0.214 0.884; C -1.162 -3.278 -0.743; C 0.250 -2.871 -0.398; O 0.291 -1.828 0.574; H -1.150 -4.120 -1.439; H -1.703 -2.453 -1.211; H -1.705 -3.576 0.154; H 0.794 -2.567 -1.300; H 0.794 -3.705 0.055"}}, {"species": "EtOH", "name": "ethanol", "formula": "C2H6O", "smiles": "CCO", "spin": "singlet"}], "run_times": ["search over shapes, conformers and spins, with the learned potential OrbMol-v2, 4 runs (3 to 17 atoms): 13 to 132 s each on 4 vCPUs (AMD EPYC).", "PBE0-D3(BJ) relaxations and vibrations, in the DFT code (17 atoms): 252 s on 8 vCPUs (AMD EPYC).", "single points in four functionals, with PBE0's charges and bond orders, in the DFT code, 2 runs (17 to 20 atoms): 191 to 335 s each on 8 vCPUs (AMD EPYC).", "PBE0-D3(BJ) relaxations and vibrations, in the DFT code, 3 runs (3 to 11 atoms): 7 to 282 s each on 4 vCPUs (AMD EPYC).", "single points in four functionals, with PBE0's charges and bond orders, in the DFT code, 3 runs (3 to 11 atoms): 13 to 177 s each on 4 vCPUs (AMD EPYC).", "PBE0 single points without and with spin–orbit coupling, in the DFT code, 4 runs (3 to 17 atoms): 3 to 24 s each on 4 vCPUs (AMD EPYC).", "CCSD(T) in a triple-zeta basis, and MP2 in a quadruple-zeta one, in the DFT code, 2 runs (11 to 17 atoms): 45 to 293 s each on 16 vCPUs (AMD EPYC).", "CCSD(T) in a triple-zeta basis, and MP2 in a quadruple-zeta one, in the DFT code (3 atoms): 3 s on 4 vCPUs (AMD EPYC).", "CCSD(T) in a triple-zeta basis, and MP2 in a quadruple-zeta one, in the DFT code (9 atoms): 7 s on 8 vCPUs (AMD EPYC).", "search for the saddle point, with the learned potential OrbMol-v2 (20 atoms): 769 s on 4 vCPUs (AMD EPYC).", "PBE0-D3(BJ) saddle search and vibrations, in the DFT code (20 atoms): 151 s on 8 vCPUs (AMD EPYC).", "PBE0 single points without and with spin–orbit coupling, in the DFT code (20 atoms): 21 s on 8 vCPUs (AMD EPYC).", "CCSD(T) in a triple-zeta basis, and MP2 in a quadruple-zeta one, in the DFT code (20 atoms): 269 s on 32 vCPUs (AMD EPYC)."]}